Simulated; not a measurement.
{"formula": "NiPdAlF6", "space_group": "C2/c", "property": "magnetic ground state among collinear orders", "method": {"name": "r²SCAN+U (U = 2.4 eV on Ni)", "program": "dft", "known_error": "On oxides and halides with a U in our tests, it told rightly whether a magnet has a net moment or is an antiferromagnet in 158 of 184, missed measured ordered moments by 0.3 μB on average, and gave an order to 10 of 11 that really have none. Its competing phases and elements may have used any of our builds. Put on one zero, their energies agreed within 0.13 meV per atom in nine of ten, but about one magnetic run in fifty ended in another state."}, "notes": ["The moments are spins alone, and a site's is that within a sphere whose radius is about 0.4 of its atom's shortest bond."], "caution": "Some of these results are doubtful; see the notes after them.", "structure": {"cell": {"a": 5.111, "b": 8.846, "c": 10.291, "beta": 95.31}, "sites": [["Ni", "4e", 0, 0.3721, 0.25], ["Pd", "4a", 0, 0, 0], ["Al", "4e", 0, 0.7072, 0.25], ["F", "8f", 0.1493, 0.4464, 0.8495], ["F", "8f", 0.18, 0.1496, 0.8514], ["F", "8f", 0.2273, 0.2197, 0.3465]], "relaxed_in": "r²SCAN+U (U = 2.4 eV on Ni)", "starting_structure": "a calculated one from the Alexandria database"}, "values": {"magnetic_order": "antiferromagnetic", "kind_of_order_is_decided_in_this_method": false, "net_moment_μB_per_formula_unit": 0.0, "site_moments_μB": {"Ni": [1.74, -1.74], "Pd": [0.83, -0.83]}, "list_of_orders_from_another_structure_or_filling": [{"order": "spins opposed in 1/3 of the Ni–Pd pairs at 3.88 Å, none of the Pd–Pd pairs at 5.04 Å and 2/3 of the Ni–Ni pairs at 5.12 Å", "energy_meV_per_magnetic_atom": -61}, {"order": "the ground state's order (spins opposed in 2/3 of the Ni–Pd pairs at 3.88 Å, none of the Pd–Pd pairs at 5.04 Å and 2/3 of the Ni–Ni pairs at 5.12 Å)", "energy_meV_per_magnetic_atom": -61}, {"order": "spins opposed in half of the Ni–Pd pairs at 3.88 Å, all of the Pd–Pd pairs at 5.04 Å and 2/3 of the Ni–Ni pairs at 5.12 Å", "energy_meV_per_magnetic_atom": -59}, {"order": "Ni opposed to Pd (spins opposed in all of the Ni–Pd pairs at 3.88 Å, none of the Pd–Pd pairs at 5.04 Å and none of the Ni–Ni pairs at 5.12 Å)", "energy_meV_per_magnetic_atom": -2.2}, {"order": "parallel spins", "energy_meV_per_magnetic_atom": 0}]}, "ground_state": {"method": "r²SCAN+U", "program": "dft", "energy_above_hull_meV_per_atom": 158}, "notes_on_the_results": {"notes": ["By their coarse meshes of k-points, the list's energies can be several meV off.", "The crystal's relaxation began in space group P-31c with 18 atoms in the primitive cell, and didn't keep that symmetry.", "The magnetic order is undecided, since the lowest states are too close to rank with confidence. One of them has a net moment of 1.0 μB per formula unit, and the values are for another. Spins are opposed in all of the Ni–Pd pairs at 3.64 Å and in all at 3.96 Å. The spins form alternating (100) layers, 2.5 Å apart.", "This is the lowest state found from 13 collinear starts. The list's distances and energies, per Ni or Pd atom, are from rougher runs with fewer k-points, on the structure to which parallel spins first relaxed. With the two compared states relaxed and with the full k-points, this state lies 5.7 meV per Ni or Pd atom below parallel spins. The order that is lowest in the list has no final run to set against this one, so the pattern of the opposed spins is in doubt. The list leaves out further states, from −1.1 up. In the list, the states at −2.2 and 0 are metals.", "The starting structure's symmetry leaves electrons in a partly filled degenerate level, which this order's lower symmetry splits. Parallel spins weren't found with the same distortion, so the small difference between the two may hold more than a coupling of the spins.", "The list is from before parallel spins gained 143 meV per Ni or Pd atom, so its differences hold much of that gain, and aren't couplings of the spins.", "The crystal has moments on Pd, which has no U, and in our tests on such compounds the gap in r²SCAN+U was typically a third of HSE06's."]}}